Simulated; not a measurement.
{"formula": "Pd4PtSb2", "space_group": "P4/mmm", "property": "electric field gradients and quadrupole couplings", "method": {"name": "r²SCAN", "program": "our DFT code", "known_error": "These runs use's own PAW data, which differ from the ground state's."}, "notes": ["The gradients are for atoms at rest. Vzz is the tensor's principal value of largest size. A coupling is the size of eQVzz/h, for the isotope's tabulated quadrupole moment Q (Stone, IAEA, INDC(NDS)-0833, 2021). A site's number counts its element's sites in the structure's order.", "Spin–orbit coupling is left out, which can move the gradients at and beside Pt and Sb. In our tests it moved some heavy elements' by next to nothing, and Bi's in Bi₂Se₃ by over half.", "We haven't compared a gradient at Pt with measurement, so the known error doesn't cover it."], "caution": "Some of these results are doubtful; see the notes after them.", "values": {"sites": {"Pd": {"Vzz_1e21_V_per_m2": -3.74, "asymmetry": 0.98, "isotope": "105Pd", "quadrupole_coupling_size_MHz": 59.7, "highest_NQR_line_MHz": 15.8}, "Pt": {"Vzz_1e21_V_per_m2": -11.0, "asymmetry": 0.0, "Vzz_axis": "along c"}, "Sb1": {"Vzz_1e21_V_per_m2": -5.33, "asymmetry": 0.0, "isotope": "121Sb", "quadrupole_coupling_size_MHz": 70.0, "highest_NQR_line_MHz": 21.0}, "Sb2": {"Vzz_1e21_V_per_m2": 3.1, "asymmetry": 0.0, "isotope": "121Sb", "quadrupole_coupling_size_MHz": 40.7, "highest_NQR_line_MHz": 12.2}}}, "structure": {"cell": {"a": 4.025, "c": 7.591}, "sites": [["Pd", "4i", 0, 0.5, 0.2703], ["Pt", "1a", 0, 0, 0], ["Sb", "1b", 0, 0, 0.5], ["Sb", "1c", 0.5, 0.5, 0]], "relaxed_in": "r²SCAN", "starting_structure": "a calculated one from the Alexandria database"}, "ground_state": {"method": "r²SCAN", "program": "our DFT code", "energy_above_hull_meV_per_atom": 70, "magnetic_order": "none"}, "notes_on_the_results": {"notes": ["By Löwdin's projections in our DFT code, Pt's d orbitals hold 9.16 electrons, and dxy + dx²−y² − (dxz + dyz)/2 − dz² is −0.08, with z along the axis of Vzz. These counts move charge from anions to cations, so they compare only between sites with like neighbours, and to about 0.03 electron. A positive imbalance makes Vzz more positive, but uneven p orbitals, which aren't counted, often outweigh it.", "The gradient at Pd and Pt is what is left of large parts that cancel. In our repeats of gradients over 0.3 × 10²¹ V/m² that passed our other checks, our DFT code's and VASP's sizes differed by over a quarter at 3 of 36 sites of Pd.", "At Pd, Sb1 and Sb2, a coarser mesh of k-points may change the gradient by up to a quarter, or by 0.04 × 10²¹ V/m² where it is small.", "Where the asymmetry is near 1, Vzz's sign and axis say little."]}, "run_times": {"this_property": ["Our DFT code, r²SCAN single point with electric field gradients (7 atoms, 3,150 k-points): 62 s on 4 vCPUs (Intel Xeon).", "Our DFT code, r²SCAN single point with electric field gradients on a coarser k-mesh as a check (7 atoms, 1,452 k-points): 67 s on 4 vCPUs (Intel Xeon).", "Our DFT code, r²SCAN single point (7 atoms, 720 k-points): 16 s on 4 vCPUs (AMD EPYC).", "Together these used 9.7 vCPU-minutes."]}}